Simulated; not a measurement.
{"formula": "Gd(OH)2Cl", "space_group": "P2_1/m", "property": "magnetic ordering temperature, exchange couplings and magnons", "method": {"name": "r²SCAN fit to collinear orders' energies, with a classical Monte Carlo", "program": "The DFT code and UppASD 6.0.2", "known_error": "Our tests had too few crystals with such spins to give its error."}, "notes": ["These values belong to the calculated collinear order, which may well not be the real one, and another order would have others.", "The couplings are from the energies of collinear orders, with the relaxed crystal held. 17 runs were made, in cells of up to 24 atoms. The k-meshes have 32 to 60 points.", "The model leaves out anisotropy, which can hold a collinear order against a small gain.", "The Curie–Weiss temperature is much rougher than an ordering temperature, and can have the wrong sign where couplings compete.", "A coupling's neighbours are the number of such pairs that an atom of its first site has, on average.", "With the same couplings, quantum spins S would have mean-field and Curie–Weiss temperatures (S + 1)/S times as large as these classical ones.", "The model leaves out the spins' dipolar energy, which matters where they order at a few kelvin.", "The remaining notes are on the crystal's structure and ground state.", "The gap in r²SCAN is typically 20 to 30% too narrow, by our tests.", "r²SCAN can choose the wrong magnetic order, or give one to a crystal that really has none."], "caution": "Some of these results are doubtful; see the notes after them.", "structure": {"cell": {"a": 6.163, "b": 3.747, "c": 6.72, "beta": 110.95}, "sites": [["Gd", "2e", 0.1983, 0.25, 0.3741], ["O", "2e", 0.0652, 0.25, 0.6629], ["O", "2e", 0.6016, 0.25, 0.4158], ["H", "2e", 0.181, 0.25, 0.805], ["H", "2e", 0.6164, 0.25, 0.2775], ["Cl", "2e", 0.7435, 0.25, 0.9369]], "relaxed_in": "r²SCAN", "starting_structure": "a measured one from the Crystallography Open Database"}, "values": {"neel_temperature_K": null, "mean_field_temperature_K": null, "curie_weiss_temperature_K": -2.2, "model_keeps_the_order": false, "magnon_bandwidth_meV": null, "mean_spins_with_what_they_induce_μB": {"Gd": 7.0}, "chief_couplings": [{"pair": "Gd–Gd", "distance_Å": 3.75, "neighbours": 2, "spins": "opposed", "J_meV": -0.3}, {"pair": "Gd–Gd", "distance_Å": 3.91, "neighbours": 2, "spins": "half opposed", "J_meV": -0.12}, {"pair": "Gd–Gd", "distance_Å": 3.96, "neighbours": 2, "spins": "half opposed", "J_meV": 0.08}, {"pair": "Gd–Gd", "distance_Å": 5.1, "neighbours": 2, "spins": "half opposed", "J_meV": 0.05}]}, "ground_state": {"method": "r²SCAN", "program": "dft", "energy_above_hull_meV_per_atom": 0, "magnetic_order": "antiferromagnetic"}, "notes_on_the_results": {"notes": ["They are fitted to E = −Σ J e·e over pairs of unit vectors, so a positive J favours parallel spins. There are 7 couplings, out to 7.2 Å, which take in those of longer bonds. Of the couplings, 3 are too small to tell from none, and taken as none. The fit has no separate term for 2 bonds within that reach. The fit misses the energies by 0.01 meV per spin, where those energies span 0.85 meV per spin.", "All of one atom's couplings add up to: Gd +0.59 meV. In such a sum each counts as positive where it favours this order. In the model, parallel spins lie 0.58 meV per spin above this order, with the structure held.", "Cooled in UppASD, the model ends in a spiral or canted state, 0.03 meV per spin below this order. That gain is 8.1% of the cooled state's energy. In that state the Gd–Gd pairs at 3.91 Å that are parallel in this order have a mean cosine of −0.23, and the Gd–Gd pairs at 3.96 Å that are opposed in this order have a mean cosine of +0.22.", "In a classical Monte Carlo (UppASD) the cooled state orders at 0.67 K, against 2.5 K in mean field. Since that state isn't the collinear order that was calculated, neither of its temperatures is given as a value."]}, "run_times": {"this_property": ["r²SCAN single point, 3 runs (24 atoms, spin-polarised): from 7 s (32 k-points) to 10 s (36 k-points) on 16 vCPUs (AMD EPYC), summing to 24 s.", "r²SCAN single point, 14 runs (spin-polarised): from 9 s (12 atoms, 60 k-points) to 20 s (24 atoms, 36 k-points) on 4 vCPUs (AMD EPYC), summing to 3.4 min.", "UppASD, classical Heisenberg Monte Carlo temperature scan with the model's ground state (4 spins and 16 couplings per cell, supercells of some thousands of spins): 47 s on 16 vCPUs (AMD EPYC).", "Together these used 33 vCPU-minutes."]}}